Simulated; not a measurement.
{"formula": "RhP2", "space_group": "P2_1/c", "property": "large polarons", "method": {"name": "r²SCAN, by Fröhlich's model and Feynman's solution of it, from the band masses, the Born charges and the vibrations at Γ", "program": "dft", "known_error": "In our tests on six simple semiconductors and halides, the electrons' coupling lay within 20% of the value that follows from measurements in five (listed by Devreese, arXiv:cond-mat/0004497) and was half of it in CuCl (whose measured phonon we took from memory), and holes, edges of d or f bands and compounds of Pb, Bi or Po weren't tested."}, "notes": ["Masses are in electron masses, at the polar phonons' energy from each band edge, and α is the Fröhlich coupling. The model leaves out short-range forces, which can trap a carrier whatever its α.", "Here k is in the reciprocal vectors of the cell that is given."], "caution": "Some of these results are doubtful; see the notes after them.", "structure": {"cell": {"a": 5.766, "b": 5.81, "c": 5.858, "beta": 112.47}, "sites": [["Rh", "4e", 0.2278, 0.0016, 0.2105], ["P", "4e", 0.1656, 0.1226, 0.813], ["P", "4e", 0.3398, 0.6198, 0.1335]], "relaxed_in": "r²SCAN", "starting_structure": "a calculated one from the Materials Project"}, "values": {"electron_frohlich_coupling": 0.293, "electron_polaron_binding_meV": 13, "electron_polaron_mass_m_e": 1.8, "hole_frohlich_coupling": null, "hole_polaron_binding_meV": null, "hole_polaron_mass_m_e": null, "mean_longitudinal_polar_phonon_meV": 45}, "ground_state": {"method": "r²SCAN", "program": "dft", "energy_above_hull_meV_per_atom": 0, "magnetic_order": "none"}, "notes_on_the_results": {"notes": ["ε∞ is 19.16 and ε₀ is 25.1, and 1/ε∞ − 1/ε₀, as a mean over directions, is 0.0123. The longitudinal polar modes that screen most lie between 40 and 54 meV.", "Electrons, at Γ: the conductivity mass is 1.8, and α uses ⟨√m⟩² = 1.9. Summed over the polar modes, α is 0.29, and with a mean phonon of 45 meV the length √(ħ/2mω) is 6.7 Å. The polaron is bound by 13.2 meV, and its mass is 1.8.", "Holes, at a point near k = (0.42, 0.48, −0.54): the conductivity mass is 0.38, and α uses ⟨√m⟩² = 0.40, over 2 bands. Summed over the polar modes, α is 0.14, and with a mean phonon of 45 meV the length √(ħ/2mω) is 14.5 Å. The polaron is bound by 6.2 meV, and its mass is 0.39. By direction and band, the masses run from about 0.17 to 0.90 or more, so one mass stands for them only roughly. None of these numbers for the holes counts as a value, since in r²SCAN another valley at the zone-boundary point k = (0.5, 0, 0), or a flat stretch of the band, lies within 0.05 eV of their edge, and the model leaves that out.", "With so narrow a calculated gap, ε∞ and a light band's mass can be far off, and the polarons' values with them.", "The remaining notes are on the crystal's structure and ground state.", "In r²SCAN, a gap as narrow as this crystal's is often half the real one, or less."]}, "run_times": {"this_property": ["r²SCAN DFPT Γ-point phonons, permittivity and Born charges with their ground state (12 atoms, 128 k-points, 520-point k-mesh for the density and further k-points of its own for the field's response): 2.2 min on 16 vCPUs (AMD EPYC).", "r²SCAN single point with band energies, 2 runs (12 atoms, 128 k-points): 8 s (bands at 105 k-points) and 12 s (bands at 393 k-points) on 16 vCPUs (AMD EPYC).", "r²SCAN single point with band energies, 4 runs (12 atoms, 128 k-points): from 7 s (bands at 14 k-points) to 10 s (bands at 1 k-point) on 4 vCPUs (AMD EPYC), summing to 34 s.", "Together these used 42 vCPU-minutes."]}}